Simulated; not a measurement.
{"formula": "Eu2MoO4(AsO4)", "space_group": "I-4", "property": "relaxed structure and formation energy", "method": {"name": "r²SCAN", "program": "dft", "known_error": "On oxides and halides in our tests, it missed measured formation enthalpies by 0.07 eV per atom and volumes by 1% on average. Its competing phases and elements may have used any of our builds. Put on one zero, their energies agreed within 0.13 meV per atom in nine of ten, but about one magnetic run in fifty ended in another state."}, "notes": ["A learned potential took the relaxation's first steps, and DFT finished it. No distortion of lower symmetry was looked for, except any that an order of spins or orbitals brings, so the crystal may be unstable against one.", "The hull is built from a list of measured and predicted phases of these elements, in the same method. Most of those were relaxed by a learned potential and then loosely by DFT, which in a few left the potential's cell as it was.", "In our tests the cohesive energies of 22 transition metals missed by 0.4 eV per atom on average, and a compound carries its elements' errors in proportion.", "The states at the Fermi level are averaged over about 0.1 eV.", "A label such as Eu1 counts that element's sites, in the structure's order.", "Our list of phases has no other structure of this formula, so none was compared.", "r²SCAN can make the volume of a compound of divalent Eu 5% too small. It also binds trivalent Eu too weakly, by about 0.6 eV for each Eu atom beyond its usual error, in our test against measurement.", "r²SCAN can choose the wrong magnetic order in a metal."], "caution": "Some of these results are doubtful; see the notes after them.", "values": {"formation_energy_eV_per_atom": -2.596, "energy_above_hull_meV_per_atom": 0, "cohesive_energy_eV_per_atom": 5.56, "band_gap_eV": 0.0, "states_at_fermi_level_per_eV_per_atom": 0.89, "unenhanced_sommerfeld_coefficient_mJ_per_K2_per_mol_of_atoms": 2.09, "density_g_per_cm3": 6.35, "volume_Å3_per_atom": 13.14, "magnetic_order": "ferromagnetic", "kind_of_order_is_decided_in_this_method": false, "net_moment_μB_per_formula_unit": 13.0, "dimensions_of_bonding": 3, "is_polar": false, "nearest_neighbours_Å": {"As–O": 1.7, "Mo–O": 1.78, "Eu–O": 2.45}, "neighbours": {"Eu1": "8 O (4 at 2.46 and 4 at 2.53 Å) [EuO₈ triangular dodecahedron]", "Eu2": "8 O (4 at 2.45 and 4 at 2.51 Å) [EuO₈ triangular dodecahedron]", "Mo": "4 O at 1.78 Å [MoO₄ tetrahedron, angles 106 to 117°]", "As": "4 O at 1.70 Å [AsO₄ tetrahedron]", "O1": "1 Mo at 1.78 Å and 2 Eu at 2.45 and 2.46 Å", "O2": "1 As at 1.70 Å and 2 Eu at 2.51 and 2.53 Å"}, "shortest_distances_of_other_pairs_Å": {"Eu–Mo": 3.69, "Eu–Eu": 3.9}, "lowest_mixture_of_other_formulas": [{"formula": "EuAsO4", "space_group": "I4_1/a", "share_of_atoms": 0.5, "formation_energy_eV_per_atom": -2.302, "structure_is_by_analogy": true}, {"formula": "EuMoO4", "space_group": "I4_1/a", "share_of_atoms": 0.5, "formation_energy_eV_per_atom": -2.77, "structure_is_from": "the Materials Project"}], "energy_above_that_mixture_meV_per_atom": -60}, "structure": {"cell": {"a": 5.221, "c": 11.571}, "sites": [["Eu", "2a", 0, 0, 0], ["Eu", "2c", 0, 0.5, 0.25], ["Mo", "2b", 0, 0, 0.5], ["As", "2d", 0, 0.5, 0.75], ["O", "8g", 0.139, 0.2546, 0.4197], ["O", "8g", 0.1466, 0.7291, 0.8313]], "relaxed_in": "r²SCAN", "before_relaxation": {"source": "a guess, made by putting other elements into another crystal's structure, and relaxing or resizing it with learned potentials", "space_group": "I-4", "cell": {"a": 5.212, "c": 11.585}, "sites": [["Eu", "2a", 0, 0, 0], ["Eu", "2c", 0, 0.5, 0.25], ["Mo", "2b", 0, 0, 0.5], ["As", "2d", 0, 0.5, 0.75], ["O", "8g", 0.1404, 0.2547, 0.4198], ["O", "8g", 0.1474, 0.731, 0.8313]]}}, "notes_on_the_results": {"notes": ["Through its 8 O, each Eu shares edges with 4 Eu, and corners with 4 Mo and 4 As. Through its 4 O, Mo shares corners with 8 Eu. Through its 4 O, As shares corners with 8 Eu.", "The formation energy is relative to distorted bcc Eu (antiferromagnetic in r²SCAN), bcc Mo, black As (not its usual form) and O₂ molecules.", "The EuAsO₄ in the mixture lies 9 meV per atom below a measured form, which is in space group I4_1/amd (COD 8103016).", "The relaxed crystal is itself among the listed phases, one built by analogy with a form of Gd₂GeMoO₈.", "Its Eu has a moment of about 6 μB, which marks it as trivalent, or nearly so. The real trivalent ion has no moment in its ground state, since its orbital moment, which is left out here, cancels its spin. r²SCAN also puts its one empty majority-spin 4f level at or just above the Fermi level, which closes any real gap or makes it far too narrow.", "The magnetic order is undecided, since the lowest states are too close to rank with confidence.", "Any gap is under 0.05 eV. Its Fermi level lies less than 0.1 eV above a gap of about 0.4 eV, with 1 electron between them for every 12 atoms, and less than 0.1 eV below a gap of about 1.0 eV, with 1 hole between them for every 12 atoms. r²SCAN puts europium's filled 4f states too high, which often closes a gap, and then makes its magnetic order unreliable. In that functional the crystal's electrons nearly fill whole bands, so the real one may well be a semiconductor."]}, "run_times": {"relaxation_and_ground_state": ["The learned potential PET-OMat, first guess at the structure, which DFT may not use (12 atoms): 10 s on 4 vCPUs (Intel Xeon).", "r²SCAN single point, 9 runs (12 atoms, spin-polarised): from 11 s (75 k-points) to 17 s (256 k-points, light settings) on 4 vCPUs (AMD EPYC), summing to 2.1 min.", "r²SCAN single point, 9 runs (spin-polarised): from 20 s (12 atoms, 600 k-points) to 3.1 min (48 atoms, 150 k-points) on 16 vCPUs (Intel Xeon), summing to 10 min.", "r²SCAN relaxation, 3 runs (12 atoms, spin-polarised): from 26 s (245 k-points, 5 steps) to 61 s (637 k-points, 2 steps) on 16 vCPUs (Intel Xeon), summing to 2.4 min.", "r²SCAN single point with band energies, 3 runs (12 atoms, 600 k-points, spin-polarised): from 32 s (bands at 31 k-points) to 36 s (bands at 231 k-points) on 16 vCPUs (Intel Xeon), summing to 1.7 min.", "Together these used 4.0 vCPU-hours."]}}